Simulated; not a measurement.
{"formula": "Ni(SO4)2", "space_group": "R3", "property": "refractive index and optical absorption", "method": {"name": "r²SCAN+U by independent particles, moved to HSE06's gap, without excitons, local fields, phonons or spin–orbit coupling", "program": "dft", "known_error": "We have no test on magnets, and in our tests on 54 other crystals with direct gaps over 1.2 eV, it missed the refractive index measured below the gap by 3% on average."}, "notes": ["HSE06 can hold up moments and open a false gap in a compound that is really a metal, as many with one d electron or a mixed valence are.", "The onsets share the error of HSE06's gap. In our tests on 44 magnetic insulators of 3d metals, HSE06 missed the measured gap, mostly an edge of absorption, by 0.7 eV on average, and was usually too wide.", "Coordinates of k are in the reciprocal axes of the conventional cell.", "The remaining notes are on the crystal's structure and ground state.", "In our tests on oxides, the gap in r²SCAN with a U missed measured ones by 0.5 eV on average, and was about as often too wide as too narrow.", "r²SCAN+U can choose the wrong magnetic order, or give one to a crystal that really has none."], "caution": "Some of these results are doubtful; see the notes after them.", "values": {"refractive_index_at_long_wavelengths": 1.84, "electronic_permittivity": 3.37, "refractive_index_at_589_nm": 1.91, "refractive_index_at_589_nm_by_polarisation": {"across c": 1.95, "along c": 1.83}, "birefringence_at_long_wavelengths": 0.048, "birefringence_at_589_nm": 0.118, "abbe_number": null, "onset_of_direct_absorption_at_1_per_μm_eV": 1.58, "onset_above_band_gap_eV": 0.18, "onset_of_direct_absorption_at_10_per_μm_eV": 2.0, "direct_absorption_at_589_nm_per_μm": 14, "efficiency_of_an_ideal_solar_cell_0.5_μm_thick_by_direct_absorption_percent": 26.7}, "structure": {"cell": {"a": 8.414, "c": 22.317}, "sites": [["Ni", "3a", 0, 0, 0], ["Ni", "3a", 0, 0, 0.2063], ["Ni", "3a", 0, 0, 0.4924], ["S", "9b", 0.0073, 0.7102, 0.597], ["S", "9b", 0.019, 0.2945, 0.0986], ["O", "9b", 0.0077, 0.799, 0.5413], ["O", "9b", 0.0313, 0.2056, 0.4368], ["O", "9b", 0.0884, 0.2282, 0.0507], ["O", "9b", 0.1029, 0.2555, 0.7585], ["O", "9b", 0.1265, 0.47, 0.8243], ["O", "9b", 0.1589, 0.7032, 0.9273], ["O", "9b", 0.1688, 0.7451, 0.3142], ["O", "9b", 0.1917, 0.7492, 0.612]], "relaxed_in": "r²SCAN+U (U = 2.4 eV on Ni)", "starting_structure": "a calculated one from the Materials Project"}, "ground_state": {"method": "r²SCAN+U", "program": "dft", "energy_above_hull_meV_per_atom": 167, "magnetic_order": "ferrimagnetic"}, "notes_on_the_results": {"notes": ["Every transition is moved up by 1.16 eV, which makes the least direct gap 1.54 eV, as in HSE06. The band gap in HSE06 is 1.40 eV, and without a phonon or the flip of a spin nothing is absorbed between the two.", "The transition across r²SCAN+U's least direct gap, at a point near k = (0, 0, 1.3), is forbidden or nearly so: its Kane energy 2|p|²/m is under 0.01 eV. No transition at that point up to 3.0 eV higher has a mean Kane energy of 1 eV.", "The polarisations' onsets lie close together: their spread, from where one reaches 1 per μm to where all do, is 0.03 eV.", "Up to 9 eV, the mean ε₂, smoothed by 0.1 eV, has peaks of 1.9 at 2.1 eV, 2.4 at 3.6 eV, 0.50 at 6.0 eV and 0.73 at 7.7 eV.", "Light of 589 nm lies above the direct gap, so the index there is the real part of a complex one, which we haven't tested and which can change fast with the wavelength. The mean index doesn't rise from 656 nm to 486, where it is 2.06 and 1.65, so it has no Abbe number.", "Sunlight (AM1.5G) offers 33.0 mA/cm² above the band gap of 1.40 eV, of which a film 500 nm thick on a mirror, with no reflection at its front, absorbs 26.5 by direct transitions. With only the radiative loss of a perfect absorber with that gap, a film's efficiency would be 26.7%. That is as uncertain as the absorption near the edge.", "The shift exceeds the gap that it corrects, so the strength of the absorption near the edge is uncertain. Where that absorption is strong, the index is uncertain too, even at long wavelengths. In a magnet one shift for all transitions is crude, and those within an ion's own shell, which colour many such crystals, are missing."]}, "run_times": {"this_property": ["HSE06 single point with band energies (33 atoms, 16 k-points, bands at 3 k-points, spin-polarised): 2.3 min on 16 vCPUs (AMD EPYC).", "r²SCAN+U single point with independent-particle optics (33 atoms, 98 k-points, 234 bands, k·p interpolation between the k-points, spin-polarised): 2.1 min on 16 vCPUs (Intel Xeon).", "r²SCAN+U single point with independent-particle optics (33 atoms, 98 k-points, 1 k-point for the optics, 53 empty bands, spin-polarised): 2.2 min on 16 vCPUs (Intel Xeon).", "Together these used 1.8 vCPU-hours."]}}